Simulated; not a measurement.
{"formula": "Mg2CrSbO6", "space_group": "P2_1/m", "property": "band gap", "method": {"name": "HSE06, without phonons or spin–orbit coupling, but for the values that name the coupling", "program": "dft", "known_error": "In our tests on 44 magnetic insulators of 3d metals, HSE06 missed the measured gap, mostly an edge of absorption, by 0.7 eV on average, and was usually too wide."}, "notes": ["Excitations within a partly filled d shell can absorb light far below this gap.", "That is with the moments along c, and is only an estimate, since a magnet's band edges may be other states in the two methods.", "The remaining notes are on the crystal's structure and ground state.", "r²SCAN+U can choose the wrong magnetic order, or give one to a crystal that really has none."], "caution": "The crystal's structure or ground state is in some doubt; see the notes after the results.", "values": {"band_gap_eV": 3.63, "gap_type": "direct", "valence_top_at": "Γ", "conduction_bottom_at": "Γ", "least_direct_gap_eV": 3.63, "band_gap_with_spin_orbit_eV": 3.63, "sizes_of_the_largest_moments_within_atomic_spheres_μB": {"Cr": 2.47}}, "structure": {"cell": {"a": 5.098, "b": 7.53, "c": 5.301, "beta": 90.35}, "sites": [["Mg", "2e", 0.0186, 0.25, 0.5722], ["Mg", "2e", 0.5006, 0.25, 0.0398], ["Cr", "2a", 0, 0, 0], ["Sb", "2d", 0.5, 0, 0.5], ["O", "2e", 0.6373, 0.25, 0.4308], ["O", "2e", 0.8746, 0.25, 0.9313], ["O", "4f", 0.1829, 0.0696, 0.3184], ["O", "4f", 0.3226, 0.0695, 0.8105]], "relaxed_in": "r²SCAN+U (U = 1 eV on Cr)", "starting_structure": "a calculated one from the Alexandria database"}, "ground_state": {"method": "r²SCAN+U", "program": "dft", "energy_above_hull_meV_per_atom": 92, "band_gap_eV": 2.35, "band_gap_with_spin_orbit_eV": 2.35, "magnetic_order": "ferromagnetic", "kind_of_order_is_decided_in_this_method": false}, "notes_on_the_results": {"notes": ["Both edges belong to the majority spin.", "Spin–orbit coupling doesn't change the gap in r²SCAN+U on this structure, and so is taken not to change HSE06's.", "The remaining notes are on the crystal's structure and ground state.", "The magnetic order is undecided, since the lowest states are too close to rank with confidence."]}, "run_times": {"this_property": ["HSE06 single point with band energies (20 atoms, 32 k-points, bands at 2 k-points, spin-polarised): 49 s on 16 vCPUs (AMD EPYC)."]}}